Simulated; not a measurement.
{"material": "amorphous Zn₀.₇Zr₀.₃O₁.₃ on GaN", "family": "amorphous insulators on GaN and silicon carbide", "design": {"channel": "GaN", "host": "Zn", "guest": "Zr", "share": 0.3, "nitrogen": 0}, "what": "one cell of amorphous Zn₀.₇Zr₀.₃O₁.₃", "formula": "Zn37Zr16O69", "method": "Quenched from the melt with the learned potential PET-MAD, which also gave the vibrations, and relaxed with its cell in r²SCAN (our DFT code). The gap with vibrations is from one snapshot, so its difference from the gap at rest is noisy. A gap is at Γ. It passes over one filled level for every 20 anions, and up to as many empty ones that are spread over fewer than ten atoms. The optical permittivity is from r²SCAN in VASP.", "check_against_measurements": {"summary": "Barriers for holes were compared with 18 photoemission values from three groups, mostly of simple oxides on GaN. A change of insulator within one group's values was 0.63 eV off, against 1.03 eV for predicting no change, but among the metal oxides alone it was hardly better than predicting no change. Barriers for electrons failed the same check (1.6 eV off, no better than no change), and oxynitrides, the interface's own dipole and the other properties are unchecked.", "properties": {"barrier for holes": {"bar": "missed, with an error in a change of 0.63 eV, where 0.5 was allowed and predicting no change gives 1.03", "least_change_taken_as_resolved": "0.65 eV"}}, "failed": {"barrier for electrons": "an error in a change of 1.63 eV, against a bar of 0.50 and 1.60 for predicting no change"}}, "known_limit": "Against 12 measured cases on GaN and SiC, ten of this method's conduction edges were within about 0.8 eV, as often high as low. MgO's was about 3 eV too low, and that of an oxide of Al and Ti 1.5 eV too high. So a change in the barrier for electrons between insulators was no better than predicting none.", "caveats": ["By our own rule, a cell is partly crystallised if its cations' strongest Bragg peak is over half a perfect crystal's. Glassy ones have 0.15 to 0.4 of it, and some lie between.", "The hybrid's gaps of these glasses can miss those of real films by about 2 eV either way. Silica's is 9.9 eV against a measured 8.9 (Afanas'ev and Stesmans, 2000), and MgO's barriers on GaN are 2.3 eV for holes and 0.1 for electrons, against a measured 1.2 and 2.8 (Supardan and colleagues, 2019)."], "quench_ps": 15.0, "partly_crystallised": false, "density_g_cm3": 5.356, "optical_permittivity_zz": 4.178, "gap_ev": {"r2scan": 2.415, "hse06": 3.616, "dielectric_dependent_pbe0": 4.248, "dielectric_dependent_pbe0_with_vibrations": 4.011}, "cations": {"Zn": {"anions_around": 4.081, "median_bond_angstrom": 1.998}, "Zr": {"anions_around": 6.562, "median_bond_angstrom": 2.138}}, "largest_force_left_ev_angstrom": 0.042, "structure_from_learned_potential": {"lattice_angstrom": [[11.715, 0.0, 0.0], [0.0, 11.715, 0.0], [0.0, 0.0, 11.715]], "sites_fractional": [["O", 0.5049, 0.5014, 0.6669], ["Zr", 0.3901, 0.1184, 0.5617], ["O", 0.9151, 0.6027, 0.1067], ["Zn", 0.4628, 0.966, 0.0847], ["Zr", 0.7641, 0.5836, 0.0116], ["Zn", 0.9559, 0.5295, 0.2503], ["Zn", 0.7652, 0.7725, 0.6254], ["O", 0.1785, 0.0343, 0.1195], ["O", 0.3485, 0.4214, 0.4712], ["O", 0.4145, 0.0432, 0.7164], ["Zn", 0.6327, 0.82, 0.0436], ["Zn", 0.5666, 0.625, 0.5537], ["Zr", 0.6633, 0.0706, 0.9453], ["Zn", 0.225, 0.5776, 0.7713], ["O", 0.6478, 0.343, 0.7867], ["O", 0.6477, 0.9815, 0.099], ["Zn", 0.0162, 0.6066, 0.6534], ["O", 0.4475, 0.8447, 0.2877], ["Zn", 0.0033, 0.916, 0.655], ["O", 0.5803, 0.2024, 0.0335], ["O", 0.4495, 0.9591, 0.4959], ["Zn", 0.235, 0.0056, 0.9688], ["Zn", 0.8375, 0.2832, 0.0778], ["Zr", 0.1647, 0.1547, 0.7143], ["Zn", 0.67, 0.1996, 0.3011], ["Zn", 0.2486, 0.1432, 0.2436], ["Zn", 0.3711, 0.4598, 0.1743], ["Zr", 0.3555, 0.8288, 0.4241], ["O", 0.4652, 0.763, 0.7898], ["O", 0.7269, 0.4114, 0.1041], ["O", 0.2196, 0.7011, 0.4048], ["O", 0.7676, 0.2187, 0.9364], ["Zn", 0.9494, 0.2299, 0.3288], ["O", 0.9559, 0.7633, 0.306], ["O", 0.8381, 0.0107, 0.9155], ["O", 0.0884, 0.2187, 0.2408], ["O", 0.4712, 0.7979, 0.057], ["Zn", 0.0579, 0.7161, 0.4392], ["O", 0.4413, 0.3111, 0.8696], ["O", 0.2334, 0.9424, 0.3493], ["O", 0.3206, 0.3102, 0.2205], ["O", 0.4831, 0.4117, 0.0696], ["Zn", 0.1957, 0.6376, 0.2419], ["Zn", 0.4427, 0.3524, 0.7115], ["Zn", 0.929, 0.1972, 0.55], ["Zn", 0.3507, 0.4249, 0.9529], ["O", 0.9384, 0.9562, 0.1866], ["Zr", 0.6195, 0.3556, 0.9566], ["O", 0.8093, 0.4481, 0.9098], ["O", 0.8004, 0.86, 0.4936], ["O", 0.813, 0.4972, 0.3135], ["O", 0.3407, 0.5796, 0.8823], ["O", 0.0574, 0.2652, 0.8175], ["Zr", 0.9566, 0.7727, 0.1293], ["Zn", 0.7819, 0.0247, 0.1789], ["O", 0.7516, 0.9706, 0.3289], ["Zn", 0.4932, 0.5993, 0.8029], ["Zn", 0.3721, 0.75, 0.9298], ["Zr", 0.8243, 0.4839, 0.4931], ["O", 0.11, 0.5001, 0.2634], ["O", 0.8984, 0.4836, 0.679], ["O", 0.9581, 0.6009, 0.4981], ["O", 0.2226, 0.0524, 0.5863], ["O", 0.8952, 0.33, 0.4495], ["O", 0.3086, 0.2542, 0.6622], ["Zn", 0.1559, 0.3631, 0.1877], ["O", 0.8129, 0.1934, 0.2212], ["O", 0.9831, 0.2056, 0.0201], ["O", 0.6096, 0.5346, 0.9041], ["O", 0.6602, 0.885, 0.8817], ["O", 0.7175, 0.386, 0.5936], ["O", 0.1142, 0.6969, 0.7454], ["Zn", 0.2217, 0.3698, 0.5659], ["O", 0.4016, 0.0871, 0.1727], ["O", 0.622, 0.5131, 0.4241], ["O", 0.1325, 0.7547, 0.1468], ["Zn", 0.1856, 0.8942, 0.2023], ["Zn", 0.4034, 0.3061, 0.3676], ["O", 0.0304, 0.0435, 0.7535], ["O", 0.8599, 0.2168, 0.7054], ["Zn", 0.0236, 0.0943, 0.1369], ["O", 0.5582, 0.3249, 0.2861], ["O", 0.0864, 0.2578, 0.5925], ["O", 0.3638, 0.5986, 0.2487], ["O", 0.7436, 0.1053, 0.543], ["Zr", 0.9094, 0.917, 0.3784], ["Zn", 0.1316, 0.0202, 0.455], ["Zn", 0.0171, 0.3751, 0.702], ["O", 0.9769, 0.0828, 0.425], ["Zr", 0.9176, 0.1539, 0.8564], ["Zn", 0.4819, 0.7059, 0.1962], ["Zn", 0.1153, 0.7891, 0.8734], ["Zn", 0.336, 0.5756, 0.4278], ["O", 0.6259, 0.8801, 0.6291], ["O", 0.6261, 0.6186, 0.1615], ["O", 0.5768, 0.1014, 0.3844], ["Zr", 0.5289, 0.9179, 0.7646], ["Zn", 0.4654, 0.2432, 0.1428], ["O", 0.6344, 0.0928, 0.7722], ["O", 0.1501, 0.4805, 0.666], ["Zn", 0.1377, 0.2694, 0.9619], ["O", 0.2497, 0.855, 0.9262], ["O", 0.7866, 0.7694, 0.0526], ["O", 0.7867, 0.6599, 0.8543], ["Zr", 0.6513, 0.4781, 0.2529], ["O", 0.3338, 0.1577, 0.3992], ["Zn", 0.5561, 0.4015, 0.5262], ["Zr", 0.6877, 0.2165, 0.666], ["O", 0.4361, 0.6933, 0.4945], ["O", 0.5227, 0.2458, 0.5848], ["Zr", 0.6599, 0.9759, 0.4796], ["Zn", 0.4086, 0.1485, 0.857], ["O", 0.4822, 0.0158, 0.9266], ["O", 0.2379, 0.1433, 0.8837], ["Zn", 0.4468, 0.0308, 0.3191], ["Zr", 0.7383, 0.496, 0.7573], ["Zr", 0.8314, 0.8314, 0.8796], ["O", 0.2079, 0.3946, 0.0296], ["O", 0.719, 0.6175, 0.6145], ["O", 0.8881, 0.8255, 0.7209], ["O", 0.0416, 0.875, 0.5044], ["O", 0.9866, 0.8225, 0.9625]]}, "structure_after_r2scan": {"lattice_angstrom": [[11.502, -0.025, -0.064], [-0.025, 11.452, -0.558], [-0.064, -0.558, 11.754]], "sites_fractional": [["O", 0.539, 0.5156, 0.6898], ["Zr", 0.3945, 0.1166, 0.5548], ["O", 0.9121, 0.5957, 0.0981], ["Zn", 0.4762, 0.965, 0.0655], ["Zr", 0.755, 0.5847, 0.0146], ["Zn", 0.9223, 0.5644, 0.2576], ["Zn", 0.8107, 0.7411, 0.5795], ["O", 0.162, 0.0538, 0.1598], ["O", 0.3644, 0.4199, 0.4856], ["O", 0.3823, 0.0745, 0.7291], ["Zn", 0.6306, 0.8161, 0.0051], ["Zn", 0.5619, 0.6623, 0.5977], ["Zr", 0.6709, 0.0602, 0.9166], ["Zn", 0.2844, 0.649, 0.6968], ["O", 0.6338, 0.3338, 0.778], ["O", 0.6499, 0.9862, 0.0705], ["Zn", 0.034, 0.6303, 0.6645], ["O", 0.5025, 0.8, 0.3598], ["Zn", 0.0476, 0.8909, 0.6568], ["O", 0.5621, 0.196, 0.9938], ["O", 0.439, 0.9331, 0.5629], ["Zn", 0.2585, 0.0582, 0.0247], ["Zn", 0.8449, 0.2794, 0.0697], ["Zr", 0.1963, 0.1546, 0.7265], ["Zn", 0.644, 0.1414, 0.3721], ["Zn", 0.2049, 0.1868, 0.2773], ["Zn", 0.3591, 0.4452, 0.1484], ["Zr", 0.3541, 0.8118, 0.4485], ["O", 0.4414, 0.7681, 0.7863], ["O", 0.7375, 0.4067, 0.0985], ["O", 0.218, 0.7075, 0.411], ["O", 0.7712, 0.212, 0.9194], ["Zn", 0.9228, 0.232, 0.3258], ["O", 0.9423, 0.751, 0.2931], ["O", 0.8484, 0.9998, 0.8871], ["O", 0.061, 0.2579, 0.2405], ["O", 0.4795, 0.7919, 0.0695], ["Zn", 0.0533, 0.7079, 0.4235], ["O", 0.4317, 0.3468, 0.8858], ["O", 0.2639, 0.9229, 0.3368], ["O", 0.3013, 0.3252, 0.2403], ["O", 0.5154, 0.3961, 0.1231], ["Zn", 0.2039, 0.6455, 0.2446], ["Zn", 0.4619, 0.3556, 0.7218], ["Zn", 0.9646, 0.1933, 0.5504], ["Zn", 0.3115, 0.4595, 0.9237], ["O", 0.9307, 0.9419, 0.186], ["Zr", 0.619, 0.359, 0.9543], ["O", 0.7899, 0.4442, 0.8998], ["O", 0.7792, 0.8328, 0.458], ["O", 0.8011, 0.4863, 0.3318], ["O", 0.3238, 0.606, 0.8661], ["O", 0.0706, 0.2766, 0.8214], ["Zr", 0.9627, 0.7681, 0.1137], ["Zn", 0.7726, 0.0171, 0.1727], ["O", 0.7284, 0.9839, 0.3235], ["Zn", 0.4948, 0.6091, 0.8316], ["Zn", 0.3619, 0.7653, 0.9417], ["Zr", 0.8437, 0.4767, 0.5019], ["O", 0.0836, 0.5387, 0.2848], ["O", 0.9086, 0.4871, 0.685], ["O", 0.9539, 0.6216, 0.5139], ["O", 0.222, 0.0491, 0.5765], ["O", 0.9189, 0.3239, 0.4643], ["O", 0.3208, 0.2702, 0.6665], ["Zn", 0.1419, 0.3987, 0.2177], ["O", 0.8369, 0.1745, 0.1913], ["O", 0.9927, 0.2019, 0.0097], ["O", 0.5851, 0.5387, 0.945], ["O", 0.6605, 0.8735, 0.8525], ["O", 0.7203, 0.3724, 0.5814], ["O", 0.1507, 0.7645, 0.7198], ["Zn", 0.2332, 0.379, 0.5731], ["O", 0.3976, 0.088, 0.1492], ["O", 0.5577, 0.5099, 0.3987], ["O", 0.1355, 0.7461, 0.1417], ["Zn", 0.2, 0.8945, 0.1732], ["Zn", 0.4109, 0.3031, 0.3654], ["O", 0.0569, 0.0382, 0.757], ["O", 0.8656, 0.1908, 0.6875], ["Zn", 0.0019, 0.1042, 0.1406], ["O", 0.5745, 0.27, 0.3034], ["O", 0.1085, 0.2617, 0.6075], ["O", 0.369, 0.5978, 0.245], ["O", 0.6969, 0.0792, 0.5217], ["Zr", 0.8947, 0.9158, 0.3665], ["Zn", 0.1344, 0.0053, 0.4412], ["Zn", 0.0423, 0.3928, 0.7135], ["O", 0.98, 0.0805, 0.4093], ["Zr", 0.9332, 0.1482, 0.8418], ["Zn", 0.5024, 0.703, 0.2068], ["Zn", 0.1381, 0.8242, 0.8767], ["Zn", 0.3855, 0.5588, 0.4103], ["O", 0.6193, 0.8295, 0.6149], ["O", 0.6458, 0.6154, 0.1745], ["O", 0.5053, 0.0481, 0.4068], ["Zr", 0.5047, 0.9216, 0.7394], ["Zn", 0.5007, 0.2259, 0.1498], ["O", 0.6242, 0.0747, 0.7476], ["O", 0.165, 0.5151, 0.668], ["Zn", 0.1374, 0.2875, 0.9786], ["O", 0.2515, 0.8864, 0.9878], ["O", 0.787, 0.7701, 0.0359], ["O", 0.7595, 0.6503, 0.8413], ["Zr", 0.6392, 0.4656, 0.249], ["O", 0.3087, 0.1691, 0.4065], ["Zn", 0.5546, 0.4141, 0.5282], ["Zr", 0.6908, 0.2024, 0.6517], ["O", 0.3955, 0.6782, 0.5526], ["O", 0.5255, 0.2453, 0.5742], ["Zr", 0.6209, 0.9154, 0.4651], ["Zn", 0.4186, 0.1674, 0.8805], ["O", 0.4803, 0.9995, 0.9064], ["O", 0.247, 0.1628, 0.9113], ["Zn", 0.3813, 0.0374, 0.2989], ["Zr", 0.7347, 0.4907, 0.7444], ["Zr", 0.8355, 0.8159, 0.8567], ["O", 0.215, 0.4249, 0.049], ["O", 0.7243, 0.5993, 0.5929], ["O", 0.913, 0.7925, 0.7053], ["O", 0.0285, 0.8786, 0.4908], ["O", 0.9923, 0.8023, 0.9456]]}, "run_times": ["r²SCAN and HSE06 on the channel's crystal in our DFT code (4 atoms): 11 s on 16 vCPUs (Intel Xeon).", "melt, quench and vibrations of the glass with PET-MAD, 6 runs (122 atoms): 2,888 to 3,012 s each on 4 vCPUs (AMD EPYC).", "r²SCAN relaxation of the glass in our DFT code, 6 runs (122 atoms): 126 to 508 s each on 16 vCPUs (AMD EPYC).", "levels of the glass in our DFT code, once with HSE06 and twice with dielectric-dependent PBE0, 6 runs (122 atoms): 383 to 909 s each on 16 vCPUs (AMD EPYC, Intel Xeon).", "melt and quench of the insulator on the channel with PET-MAD, 10 runs (306 atoms): 651 to 2,883 s each on 16 vCPUs (AMD EPYC, Intel Xeon).", "r²SCAN relaxation of the stack in our DFT code, 10 runs (396 atoms): 434 to 730 s each on 16 vCPUs (AMD EPYC, Intel Xeon)."]}